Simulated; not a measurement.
{"material": "amorphous SiO₂/largely crystalline HfO₂ with an oxide layer of 75% Mo and 25% Sc", "family": "dipole layers between amorphous silica and largely crystalline hafnia", "design": {"dopant": "Sc", "codopant": "Mo", "share": 75}, "added_cations_1e14_per_cm2": {"Mo": 5.44, "Sc": 1.81}, "method": "Learned potentials made this structure. NEP89 quenched the two films, and PET-MAD relaxed them, and then, with every mass set to 25 u, melted the middle of the stack at 5000 K, held it at 3200 K for 4.5 ps, cooled it to 1400 K in 9 ps and then to 100 K, and relaxed it. r²SCAN at 500 eV (PAW, Γ point, dipole correction) then relaxed it for up to 12 steps, towards 0.12 eV/Å. Atoms tagged 0 stayed where the potentials put them, and those tagged 2 moved as one body. The undoped stacks' and crystalline oxides' values were calculated beforehand in the DFT code, with the same PAW files. A threshold shift is the vacuum step of a blank, which is the same stack with a layer of HfO₂, less this stack's.", "check_against_measurements": "This method missed its check: for six elements, differences between mean shifts were 0.32 V off, where 0.25 was allowed and predicting no change gives 0.44. That supports a large change's direction, and not its size. The other quantities are unchecked. No measured shift was compared for Mo. Measured with Sc alone, in other stacks: −0.05 V for a whole film of its oxide, with fixed charge taken out (Adachi et al., ECS Transactions 11(4), 157, 2007).", "limits": "There is no silicon channel, gate metal or fixed charge, and the layer was put at the interface by hand. The potentials have no explicit long-range electrostatics. PET-MAD's energies favour large dipoles more than r²SCAN's do, so it probably exaggerates differences between layers. The slab's free faces can set its gap. The melt's height is fixed by an assumed volume for each oxide, which the added thickness mostly repeats.", "note": "This is one small glass. Its step scatters from glass to glass by 0.6 to 1.2 V, depending on the layer, so only the mean of many is a prediction. A state's shares are as the DFT code divides it among the atoms, and another division would give other shares.", "zero_of_the_shifts": "The blank only adds HfO₂ to HfO₂, which should shift nothing, yet its vacuum step lies 0.26 ± 0.05 V from that of the stack with no layer, for an unknown cause. So the zero of these shifts is unsure by about that much, and those from the blank were mostly more negative than the measured ones. This layer's mean shift is negative from the blank and positive from the stack with no layer, so the calculation doesn't show which way it moves a threshold.", "threshold_shift_of_all_cells_V": {"mean": -0.142, "standard_error": 0.07, "cells": 127, "mean_from_the_stack_with_no_layer": 0.121}, "r2SCAN": {"vacuum_step_hafnia_less_silica_eV": -2.443, "slab_gap_eV": 2.187, "highest_filled_state_shares": {"O": 0.96, "Si": 0.03, "Hf": 0.0, "Mo": 0.0, "Sc": 0.01}, "lowest_empty_state_shares": {"O": 0.36, "Si": 0.0, "Hf": 0.02, "Mo": 0.61, "Sc": 0.0}, "threshold_shift_V": 0.619, "largest_force_left_eV_per_angstrom": 0.052, "dopants": {"Mo": {"effective_coordination_number": 3.93, "oxygen_bond_angstrom": 1.784, "share_of_its_oxygens_on_Si": 0.09, "share_of_its_oxygens_on_Hf": 0.32}, "Sc": {"effective_coordination_number": 3.9, "oxygen_bond_angstrom": 1.997, "share_of_its_oxygens_on_Si": 0.56, "share_of_its_oxygens_on_Hf": 0.44}}, "Si_O_Si_bridges": 44, "oxygens_on_one_Si": 8, "O_O_bonds": 0}, "structure_from_the_learned_potentials": {"cell_angstrom": [10.5, 10.5, 30.0], "elements": "O Si O O O O O O Si Si O O O Si O O O Si O O Si O O O Si Si O Si Si Si Si O O O O O O Si Si O Si O Si O O O O O Si Si O O O Si O O O Si O O Si O Si O O Si Si O O O O O Hf O O O Hf O O O O O O O O O Hf O Hf O O O O O O O Hf O O O O O Hf O Hf O O O Hf O Hf Hf Hf O O O Hf O Hf Hf O O O Hf Hf O Hf O Hf O O Hf O O O Hf O Hf Hf Hf O Hf O O Mo O Mo O O Mo Sc O O O Mo O O O O O O O O O O Sc O O O Mo O O Mo", "tags": "11000011000111110101000110110001100010001001010111000100100101010110100021211122221122221212212211122111121222221212111121122122212211111212211111111111111111111111111111111", "positions_angstrom": [[1.445, 4.328, 10.761], [0.764, 1.119, 9.236], [7.84, 9.416, 5.603], [8.157, 5.403, 7.393], [1.144, 0.239, 5.85], [3.814, 4.537, 5.591], [7.486, 9.616, 10.373], [6.225, 1.034, 9.742], [5.002, 1.686, 6.126], [2.759, 5.348, 6.553], [5.724, 2.92, 5.38], [3.424, 9.415, 12.338], [4.908, 9.268, 10.099], [4.937, 9.19, 11.734], [7.15, 6.758, 14.083], [5.572, 7.776, 12.208], [7.448, 3.324, 8.901], [10.379, 4.74, 11.013], [1.737, 1.59, 7.972], [6.775, 6.483, 20.412], [8.158, 5.497, 5.765], [0.932, 2.723, 5.652], [3.029, 6.828, 5.972], [9.418, 4.922, 9.713], [9.688, 7.636, 11.493], [9.995, 9.21, 8.656], [9.95, 8.427, 10.088], [2.474, 3.824, 11.907], [6.322, 9.556, 6.169], [4.019, 7.942, 6.587], [8.679, 4.283, 8.443], [5.26, 5.859, 9.932], [8.12, 7.26, 11.669], [1.177, 5.092, 6.452], [6.14, 9.698, 7.787], [0.122, 8.522, 5.607], [1.809, 4.43, 13.312], [4.744, 5.787, 8.449], [5.435, 4.437, 5.834], [9.903, 0.354, 8.705], [6.829, 6.761, 12.52], [5.652, 0.36, 5.509], [0.051, 3.935, 6.23], [6.421, 5.222, 12.051], [9.838, 3.474, 7.625], [5.281, 3.329, 10.164], [8.956, 8.503, 7.643], [1.637, 0.206, 10.222], [9.674, 2.062, 11.646], [6.09, 2.461, 9.054], [4.578, 7.365, 8.024], [5.369, 8.294, 5.756], [9.338, 4.465, 5.276], [7.415, 0.068, 11.755], [8.583, 6.984, 5.365], [2.973, 9.179, 6.497], [10.493, 2.182, 10.222], [1.333, 9.26, 6.454], [5.412, 1.902, 7.671], [3.874, 4.62, 11.852], [9.041, 8.372, 6.021], [5.843, 10.47, 12.213], [1.845, 1.586, 6.352], [10.339, 8.487, 12.721], [5.596, 4.886, 7.396], [5.264, 4.692, 11.059], [6.198, 9.957, 9.388], [3.397, 1.702, 5.943], [8.155, 1.503, 11.494], [3.217, 5.222, 8.136], [0.969, 8.95, 8.01], [6.674, 5.241, 5.136], [6.562, 7.794, 24.438], [3.136, 0.566, 19.439], [0.018, 6.056, 24.811], [3.71, 2.257, 21.27], [5.459, 8.053, 20.754], [1.239, 9.732, 20.55], [2.46, 9.552, 24.859], [5.265, 9.543, 24.808], [2.778, 4.296, 23.035], [0.059, 4.307, 22.848], [4.347, 6.046, 21.214], [4.621, 4.531, 19.151], [2.46, 6.046, 24.853], [8.034, 0.797, 23.047], [6.56, 0.795, 24.435], [7.706, 9.548, 24.864], [0.071, 4.088, 20.734], [0.065, 0.799, 22.851], [4.127, 7.829, 19.24], [0.01, 2.559, 24.802], [2.784, 0.797, 23.043], [0.955, 2.435, 20.158], [5.315, 7.789, 22.85], [8.037, 7.802, 23.054], [2.462, 9.238, 18.829], [5.908, 5.493, 16.655], [8.706, 0.481, 18.734], [5.308, 4.293, 22.842], [2.454, 2.551, 24.854], [4.059, 9.562, 21.289], [4.99, 0.821, 20.494], [9.183, 9.65, 21.272], [1.945, 1.065, 20.981], [0.067, 7.813, 22.859], [3.692, 9.643, 17.185], [8.031, 4.303, 23.042], [3.898, 6.046, 23.325], [7.701, 2.548, 24.853], [9.149, 6.052, 23.338], [1.31, 4.3, 24.431], [9.818, 9.859, 14.031], [5.314, 0.79, 22.847], [9.182, 8.677, 15.644], [5.263, 6.039, 24.804], [3.004, 6.0, 19.601], [7.863, 2.608, 14.324], [10.449, 8.118, 20.689], [9.432, 9.537, 17.536], [5.259, 2.547, 24.8], [9.542, 6.095, 21.01], [2.072, 5.315, 17.881], [1.316, 7.802, 24.441], [1.311, 0.8, 24.436], [10.048, 4.653, 18.786], [3.9, 9.547, 23.33], [7.706, 6.044, 24.862], [9.144, 2.552, 23.328], [5.83, 0.632, 15.721], [0.016, 9.56, 24.822], [3.895, 2.547, 23.324], [6.429, 2.263, 20.654], [1.6, 10.031, 14.12], [6.533, 9.847, 20.621], [8.415, 6.05, 19.099], [9.102, 2.544, 21.24], [6.556, 4.296, 24.43], [8.132, 0.823, 20.554], [9.153, 9.552, 23.342], [2.785, 7.799, 23.046], [5.896, 4.5, 20.69], [7.172, 4.39, 19.119], [1.961, 7.597, 15.416], [5.708, 4.046, 17.541], [9.246, 0.68, 15.889], [2.175, 5.765, 14.496], [0.831, 9.566, 17.73], [0.732, 5.318, 15.615], [0.68, 4.379, 17.242], [7.561, 7.327, 15.86], [1.774, 5.025, 20.708], [2.683, 7.016, 13.161], [9.7, 3.651, 12.041], [8.353, 2.295, 15.895], [6.688, 8.796, 17.086], [4.337, 8.889, 14.825], [2.667, 2.262, 12.067], [1.37, 2.862, 17.185], [9.238, 8.048, 19.039], [3.59, 5.317, 15.237], [9.528, 3.537, 16.308], [4.42, 3.216, 16.844], [10.481, 6.226, 11.621], [7.025, 2.731, 17.075], [1.958, 0.48, 12.09], [5.615, 0.632, 18.486], [10.454, 1.047, 12.691], [8.161, 9.972, 13.064], [5.426, 10.125, 17.027], [8.437, 6.255, 17.197], [1.571, 7.47, 19.589], [2.792, 8.632, 14.173]]}, "structure_after_r2SCAN": {"cell_angstrom": [10.5, 10.5, 30.0], "elements": "O Si O O O O O O Si Si O O O Si O O O Si O O Si O O O Si Si O Si Si Si Si O O O O O O Si Si O Si O Si O O O O O Si Si O O O Si O O O Si O O Si O Si O O Si Si O O O O O Hf O O O Hf O O O O O O O O O Hf O Hf O O O O O O O Hf O O O O O Hf O Hf O O O Hf O Hf Hf Hf O O O Hf O Hf Hf O O O Hf Hf O Hf O Hf O O Hf O O O Hf O Hf Hf Hf O Hf O O Mo O Mo O O Mo Sc O O O Mo O O O O O O O O O O Sc O O O Mo O O Mo", "tags": "11000011000111110101000110110001100010001001010111000100100101010110100021211122221122221212212211122111121222221212111121122122212211111212211111111111111111111111111111111", "positions_angstrom": [[1.47, 4.367, 10.702], [0.764, 1.124, 9.219], [7.84, 9.416, 5.603], [8.157, 5.403, 7.393], [1.144, 0.239, 5.85], [3.814, 4.537, 5.591], [7.538, 9.652, 10.355], [6.236, 1.046, 9.742], [5.002, 1.686, 6.126], [2.759, 5.348, 6.553], [5.724, 2.92, 5.38], [3.487, 9.466, 12.303], [4.964, 9.266, 10.096], [5.002, 9.209, 11.72], [7.24, 6.825, 14.066], [5.612, 7.796, 12.22], [7.448, 3.324, 8.901], [10.408, 4.779, 10.98], [1.737, 1.59, 7.972], [7.032, 6.77, 20.305], [8.158, 5.497, 5.765], [0.932, 2.723, 5.652], [3.029, 6.828, 5.972], [9.417, 4.942, 9.707], [9.727, 7.66, 11.483], [9.995, 9.21, 8.656], [9.97, 8.441, 10.085], [2.496, 3.885, 11.859], [6.322, 9.556, 6.169], [4.019, 7.942, 6.587], [8.679, 4.283, 8.443], [5.302, 5.869, 9.917], [8.158, 7.288, 11.654], [1.177, 5.092, 6.452], [6.14, 9.698, 7.787], [0.122, 8.522, 5.607], [1.806, 4.513, 13.248], [4.744, 5.787, 8.449], [5.435, 4.437, 5.834], [9.903, 0.354, 8.705], [6.878, 6.785, 12.511], [5.652, 0.36, 5.509], [0.051, 3.935, 6.23], [6.45, 5.251, 12.056], [9.838, 3.474, 7.625], [5.293, 3.341, 10.179], [8.956, 8.503, 7.643], [1.637, 0.218, 10.214], [9.711, 2.109, 11.616], [6.085, 2.47, 9.049], [4.578, 7.365, 8.024], [5.369, 8.294, 5.756], [9.338, 4.465, 5.276], [7.468, 0.1, 11.735], [8.583, 6.984, 5.365], [2.973, 9.179, 6.497], [10.512, 2.208, 10.192], [1.333, 9.26, 6.454], [5.412, 1.902, 7.671], [3.893, 4.689, 11.826], [9.041, 8.372, 6.021], [5.904, 10.486, 12.207], [1.845, 1.586, 6.352], [10.387, 8.531, 12.697], [5.596, 4.886, 7.396], [5.299, 4.72, 11.052], [6.236, 9.974, 9.375], [3.397, 1.702, 5.943], [8.196, 1.542, 11.482], [3.217, 5.222, 8.136], [0.969, 8.95, 8.01], [6.674, 5.241, 5.136], [6.859, 8.094, 24.335], [3.394, 0.856, 19.336], [0.316, 6.355, 24.708], [3.998, 2.539, 21.172], [5.719, 8.346, 20.637], [1.49, 10.025, 20.433], [2.757, 9.851, 24.756], [5.562, 9.843, 24.705], [3.076, 4.596, 22.932], [0.356, 4.607, 22.745], [4.613, 6.363, 21.114], [4.852, 4.802, 19.09], [2.758, 6.346, 24.749], [8.332, 1.097, 22.944], [6.858, 1.094, 24.332], [8.004, 9.848, 24.761], [0.358, 4.402, 20.646], [0.363, 1.098, 22.748], [4.378, 8.128, 19.133], [0.308, 2.858, 24.699], [3.082, 1.096, 22.94], [1.293, 2.774, 20.102], [5.613, 8.088, 22.746], [8.334, 8.101, 22.95], [2.696, 9.538, 18.71], [5.986, 5.756, 16.581], [8.973, 0.766, 18.646], [5.605, 4.593, 22.739], [2.752, 2.85, 24.75], [4.327, 9.859, 21.186], [5.265, 1.111, 20.358], [9.454, 9.938, 21.166], [2.229, 1.346, 20.893], [0.364, 8.112, 22.756], [3.888, 9.958, 17.057], [8.328, 4.602, 22.938], [4.196, 6.345, 23.222], [7.999, 2.848, 24.75], [9.446, 6.351, 23.234], [1.608, 4.6, 24.328], [9.919, 9.955, 13.954], [5.611, 1.09, 22.744], [9.352, 8.841, 15.618], [5.561, 6.339, 24.7], [3.258, 6.302, 19.503], [8.163, 2.875, 14.224], [10.707, 8.398, 20.57], [9.66, 9.792, 17.447], [5.557, 2.846, 24.697], [9.803, 6.387, 20.927], [2.366, 5.449, 17.849], [1.614, 8.101, 24.338], [1.609, 1.1, 24.333], [10.298, 4.911, 18.693], [4.198, 9.847, 23.227], [8.004, 6.344, 24.759], [9.442, 2.851, 23.225], [6.032, 0.921, 15.571], [0.314, 9.859, 24.719], [4.192, 2.847, 23.22], [6.702, 2.541, 20.539], [1.691, 10.097, 14.113], [6.79, 10.137, 20.49], [8.659, 6.302, 18.995], [9.397, 2.837, 21.134], [6.854, 4.595, 24.327], [8.412, 1.119, 20.459], [9.45, 9.851, 23.239], [3.083, 8.099, 22.943], [6.148, 4.798, 20.592], [7.398, 4.654, 19.016], [2.304, 7.634, 15.421], [5.892, 4.3, 17.46], [9.38, 0.863, 15.801], [2.387, 5.831, 14.365], [1.057, 9.848, 17.61], [0.991, 5.452, 15.592], [0.975, 4.528, 17.197], [7.692, 7.564, 15.769], [2.023, 5.406, 20.658], [2.814, 7.137, 13.114], [9.749, 3.689, 12.018], [8.577, 2.525, 15.806], [6.843, 9.083, 16.963], [4.504, 9.128, 14.734], [2.697, 2.326, 12.03], [1.635, 2.998, 17.127], [9.488, 8.304, 18.934], [3.838, 5.279, 14.956], [9.791, 3.694, 16.285], [4.59, 3.439, 16.836], [10.521, 6.255, 11.607], [7.22, 3.027, 16.926], [2.026, 0.531, 12.051], [5.858, 0.936, 18.341], [10.516, 1.102, 12.654], [8.225, 10.019, 13.048], [5.62, 10.432, 16.888], [8.553, 6.5, 17.116], [1.81, 7.764, 19.432], [2.948, 8.763, 14.166]]}, "run_times": ["melt and quench of 2 cells with the learned potential PET-MAD, 64 runs (173 atoms): 3,276 to 6,754 s each on 4 vCPUs (AMD EPYC).", "r²SCAN relaxation, 128 runs (173 atoms): 110 to 1,056 s each on 16 vCPUs (AMD EPYC, Intel Xeon).", "HSE06 single point, 4 runs (173 atoms): 512 to 878 s each on 16 vCPUs (AMD EPYC, Intel Xeon)."]}